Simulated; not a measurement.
{"formula": "TlAgSnBr6", "space_group": "P-31c", "property": "Mössbauer parameters", "of": {"nucleus": "119Sn"}, "method": {"name": "r²SCAN+rVV10", "program": "dft", "known_error": "In our tests its isomer shifts missed 27 measured ones by 0.12 mm/s on average, and its splittings were typically a quarter off, and too large for tin(II)."}, "notes": ["The parameters are for atoms at rest. Velocities are for the γ ray of 23.87 keV. The splitting has the sign of eQVzz, for the excited level's tabulated quadrupole moment Q of −132 mb (Stone, IAEA, INDC(NDS)-0833, 2021).", "The isomer shift is against CaSnO₃ or SnO₂, from the density at the nucleus by a straight line that is fitted to the measured shifts of 27 sites. How well it ranks similar crystals hasn't been tested.", "Spin–orbit coupling is left out, which can move the gradients at and beside Tl and Sn. In our tests it moved some heavy elements' by next to nothing, and Bi's in Bi₂Se₃ by over half.", "The remaining notes are on the crystal's structure and ground state.", "r²SCAN+rVV10 puts Cu's and Ag's filled d levels too high, so such a compound's gap is typically 1 to 2 eV too narrow, and can close."], "structure": {"cell": {"a": 7.139, "c": 13.594}, "sites": [["Tl", "2b", 0, 0, 0], ["Ag", "2c", "1/3", "2/3", 0.25], ["Sn", "2d", "2/3", "1/3", 0.25], ["Br", "12i", 0.0231, 0.3799, 0.6368]], "relaxed_in": "r²SCAN+rVV10", "starting_structure": "a calculated one from the Alexandria database"}, "values": {"sites": {"Sn": {"isomer_shift_mm_per_s": 1.14, "quadrupole_splitting_mm_per_s": 0.01, "Vzz_1e21_V_per_m2": -0.128, "asymmetry": 0, "Vzz_axis": "along c"}}}, "ground_state": {"method": "r²SCAN+rVV10", "program": "dft", "energy_above_hull_meV_per_atom": 55, "magnetic_order": "none"}, "notes_on_the_results": {"notes": ["By Löwdin's projections, Sn's valence shell holds 1.20 s and 1.88 p electrons, of which the p orbital along the axis of Vzz holds 0.63 electrons, and the two across it 0.63 each on average. These counts move charge from anions to cations, so they compare only between sites with like neighbours, and to about 0.03 electron. In our tests an imbalance of under 0.2 electron followed the gradient poorly. In a few test crystals an s electron was worth about +3.6 mm/s of shift, and a p electron −0.4."]}, "run_times": {"this_property": ["r²SCAN+rVV10 single point with electric field gradients (18 atoms, 75 k-points): 15 s on 16 vCPUs (Intel Xeon).", "r²SCAN+rVV10 single point (18 atoms, 75 k-points): 17 s on 16 vCPUs (Intel Xeon).", "Together these used 8.5 vCPU-minutes."]}}